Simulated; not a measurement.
{"formula": "Sr2Ag3AlSn4", "space_group": "P-4m2", "property": "phonon-limited electrical resistivity", "method": {"name": "An attempt at harmonic phonons and their coupling to the electrons by linear response in PBEsol, with spin–orbit coupling", "program": "dft", "known_error": "In our tests on 16 heavy metals it gave 0.6 to 1.3 times the measured resistivities, and typically 0.85 times."}, "notes": ["The second relaxation has no spin–orbit coupling.", "It's in PBEsol since we don't run r²SCAN's linear response with spin–orbit coupling."], "structure": {"cell": {"a": 4.541, "c": 12.246}, "sites": [["Sr", "2g", 0, 0.5, 0.2497], ["Ag", "1a", 0, 0, 0], ["Ag", "2g", 0, 0.5, 0.6431], ["Al", "1b", 0.5, 0.5, 0], ["Sn", "1c", 0.5, 0.5, 0.5], ["Sn", "1d", 0, 0, 0.5], ["Sn", "2g", 0, 0.5, 0.8647]], "relaxed_in": "r²SCAN", "starting_structure": "a calculated one from the Alexandria database"}, "values": {"resistivity_300K_microohm_cm": null}, "ground_state": {"method": "r²SCAN", "program": "dft", "energy_above_hull_meV_per_atom": 4, "magnetic_order": "none"}, "notes_on_the_results": {"notes": ["No value is given. In PBEsol it has an imaginary harmonic phonon, of 1.8i meV at q = (0, 0, 0.5) in the reciprocal axes of the cell that is given, which is small enough to be an error of the meshes or the functional. Over the two modes of that frequency, Sn has 42% of the atoms' mean square displacement, Ag 33%, Al 13% and Sr 12%. That displacement is 100% in the plane of a and b. Of the mean square motion between Sn and its nearest neighbours (Ag and Al), nearly all is across the bonds. There were 2 runs, in which the phonons' mesh, the k-points and the Fermi surface's mesh stood for supercells of the following widths. At 12, 36 and 97 Å, a calculated phonon was imaginary, at 1.6i meV. At 13, 27 and 108 Å, a calculated phonon was imaginary, at 1.8i meV. No larger mesh was tried, by our limits on a calculation's memory and time. For the linear response, the crystal was first relaxed again in PBEsol, where its volume is 2.9% smaller."]}, "run_times": {"this_property": ["PBEsol single point, 2 runs (10 atoms): 13 s (36 k-points) and 38 s (384 k-points) on 4 vCPUs (Intel Xeon).", "PBEsol relaxation (10 atoms, 144 k-points, 6 steps): 45 s on 4 vCPUs (Intel Xeon).", "PBEsol+SOC DFPT electron–phonon coupling with its ground state, Boltzmann resistivity and Eliashberg equations, completed despite an imaginary phonon, 2 runs (10 atoms): 60 min (243 k-points, 9-point q-mesh, 4,608-point fine k- and q-mesh) and 60 min (144 k-points, 18-point q-mesh, 9,216-point fine k- and q-mesh) on 60 vCPUs (Intel Xeon).", "Together these used 120 vCPU-hours."]}}